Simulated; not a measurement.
{"formula": "MnNi3", "space_group": "Pm-3m", "property": "shifts of the vibrations at Γ with pressure", "method": {"name": "harmonic modes at Γ, from force constants by displacements in r²SCAN, in cells with 2% less and more volume, with the shape and atoms relaxed, in the same magnetic order", "program": "The DFT code, with our own scripts for the modes and their slopes", "known_error": "In our only test on a metal, Sb, the slope was nearly twice the measured one, while in 14 insulators without moments, half of 62 measured slopes, all under 10 cm⁻¹ per GPa, were met within 0.4."}, "notes": ["A Grüneisen parameter is −d ln ν/d ln V, and a slope is that times the frequency over the bulk modulus, both at zero pressure and 0 K.", "In our tests, two codes' Grüneisen parameters differed by up to 0.15 for lines above 170 cm⁻¹, and mostly by up to 0.4 for those from 90 to 150, and none under 90 was compared.", "The k-points can move a metal's low modes far: in our tests a denser mesh raised one by half in one metal, and made a large imaginary one real in another.", "The remaining notes are on the crystal's structure and ground state.", "r²SCAN can give a metal moments that are too large, or that the real one lacks, and can choose the wrong order."], "caution": "Some of these results are doubtful; see the notes after them.", "values": {"highest_mode_slope_cm-1_per_GPa": 3.2, "highest_mode_gruneisen_parameter": 2.01, "least_gruneisen_parameter_of_modes_from_50_cm-1": 1.75, "modes": [{"frequency_cm-1": 215, "symmetry": "T1u", "allowed_in": "infrared", "gruneisen_parameter": 1.87, "slope_cm-1_per_GPa": 2.1, "kinetic_energy_and_motion": "Ni 60%, Mn 40%"}, {"frequency_cm-1": 223, "symmetry": "T2u", "allowed_in": "neither Raman nor infrared", "gruneisen_parameter": 1.75, "slope_cm-1_per_GPa": 2.1, "kinetic_energy_and_motion": "Ni 100%"}, {"frequency_cm-1": 298, "symmetry": "T1u", "allowed_in": "infrared", "gruneisen_parameter": 2.01, "slope_cm-1_per_GPa": 3.2, "kinetic_energy_and_motion": "Ni 64%, Mn 36%"}], "bulk_modulus_GPa": 189}, "structure": {"cell": {"a": 3.549}, "sites": [["Mn", "1a", 0, 0, 0], ["Ni", "3c", 0, 0.5, 0.5]], "relaxed_in": "r²SCAN", "starting_structure": "a measured one from the Crystallography Open Database"}, "ground_state": {"method": "r²SCAN", "program": "dft", "energy_above_hull_meV_per_atom": 0, "magnetic_order": "ferromagnetic"}, "notes_on_the_results": {"notes": ["If it's really a metal, free electrons largely hide the infrared lines.", "A separate calculation of its harmonic spectrum, by frozen waves, found no imaginary mode at its own wavevectors."]}, "run_times": {"this_property": ["r²SCAN relaxation in a fixed cell, 3 runs (4 atoms, 4,394 k-points, spin-polarised, 1 step): 9 to 10 s each on 16 vCPUs (AMD EPYC), summing to 29 s.", "r²SCAN finite-difference Γ-point phonons with their ground state, 3 runs (4 atoms, 4,394 k-points, spin-polarised): 74 s to 3.7 min each on 16 vCPUs (AMD EPYC), summing to 6.2 min.", "Together these used 1.8 vCPU-hours."]}}